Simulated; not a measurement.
{"property": "energy of a planar fault", "host": "InSb", "host_structure": "zinc-blende", "fault": "intrinsic stacking fault on (1 1 1)", "condition": "+2% of biaxial strain", "series": ["The intrinsic stacking fault on (1 1 1) in zinc-blende InSb, by biaxial strain"], "definition": "The energy is the excess over the perfect crystal, for each unit of the fault's area. The strain lies in the fault's plane, and the crystal is free along the normal.", "method": "r²SCAN, with plane waves and PAW, in a periodic cell of 28 atoms with no vacuum, and one fault in its 52 Å. The stacking defines the structure, so none was searched for. The atoms and the cell relaxed along the normal, keeping the threefold symmetry. The plane waves faded out smoothly about a cutoff of 360 eV, with Gaussian smearing of 0.01 eV, and energies are taken to zero width. It was relaxed on 6×6×1 k-points, and its energy is on 10×10×1. The DFT code's search for lower electronic states ran on each final structure, and included magnetic ones. HSE06, PBEsol and LDA repeated it as single points on r²SCAN's structures, at 300, 300 and 300 eV. The structures were scaled by 0.995 for PBEsol and 0.984 for LDA, which brings the pure host to that functional's own volume. HSE06 took the coarser mesh, and its energies add r²SCAN's change from that to the finer one. TASK gave band edges alone. There is no spin–orbit coupling, and no vibration or temperature. Neighbours are listed out to 3.46 Å, or to 1.22 times the nearest one's distance if that is more.", "known_errors": "Against measured intrinsic, I2 and single Shockley faults in 20 semiconductors, the median error was 10% (6 mJ/m²) in r²SCAN, 11% in HSE06, 18% in PBEsol and 29% in LDA. r²SCAN missed by a factor of 1.7 to 4.6 in ZnO, where it was low, and in GaN, InN, BeO, ZnS and ZnSe, where it was high. Other stackings' energies weren't checked. Cells half as long again moved 14 faults' energies by 1.2 mJ/m² (0.5%) on average, and at most by 9 (2.5%). The effect of strain or of carriers hasn't been checked against measurements.", "doubts": ["Some of these results are doubtful; see the notes after them."], "fault_energy_mJ_per_m2": {"r2SCAN": 41.3, "HSE06": 38.1, "PBEsol": 41.6, "LDA": 45.6}, "agreement": "The methods agree on the sign. They span 7.5, or 18% of their mean size.", "band_edges": {"about": "These are one-electron levels of the repeated cell, with no exciton. Each shift is from the perfect crystal's edge, aligned by the atoms' potentials midway between faults, and a narrowing over the gap means that the bands overlap. r²SCAN looked for the edges at the crystal's valleys and along lines of the plane's zone, and the other functionals took its best k-points, which are in the cell's first two reciprocal vectors. A share is a level's within 4 Å of a fault's middle, where 14% of the atoms lie. A level that the fault binds weakly or repels depends on the faults' spacing, and on the field that their steps of potential leave between them. A shift away from the gap comes from the repetition, and a lone fault has none. Against 12 measured falls of an exciton's energy at stacking faults, HSE06's narrowing had a median error of 23% (0.03 eV). It was within 15% for six of seven faults in 4H-SiC and 78% too large for the (4,1) fault, and 31 to 52% too small in GaN, ZnO and GaAs. Other boundaries' levels weren't checked. Cells half as long again moved five narrowings by 0.02 eV (14%) on average, and more than doubled 3C-SiC's, which is polar.", "HSE06": {"perfect_gap_eV": 0.188, "narrowing_eV": 0.12, "last_filled_level": {"shift_eV": 0.108, "share_near_a_fault": 0.14, "k_in_the_plane": [0.025, 0.0]}, "first_empty_level": {"shift_eV": -0.012, "share_near_a_fault": 0.14, "k_in_the_plane": [0.0, 0.0]}}, "r2SCAN": {"perfect_gap_eV": 0.207, "narrowing_eV": 0.162, "last_filled_level": {"shift_eV": 0.151, "share_near_a_fault": 0.14, "k_in_the_plane": [0.025, 0.0]}, "first_empty_level": {"shift_eV": -0.011, "share_near_a_fault": 0.14, "k_in_the_plane": [0.0, 0.0]}}, "TASK": {"perfect_gap_eV": 0.222, "narrowing_eV": 0.061, "last_filled_level": {"shift_eV": 0.054, "share_near_a_fault": 0.14, "k_in_the_plane": [0.025, 0.0]}, "first_empty_level": {"shift_eV": -0.007, "share_near_a_fault": 0.14, "k_in_the_plane": [0.0, 0.0]}}, "agreement_on_the_narrowing": "The methods agree on the sign. They span 0.101, or 88% of their mean size."}, "rise_in_an_electron's_potential_energy_across_the_fault_towards_the_cation_face_eV": {"r2SCAN": 0.011, "HSE06": 0.01, "PBEsol": 0.009, "LDA": 0.005}, "at_the_fault_r2SCAN": {"energy_for_each_cell_of_the_plane_meV": 49.9, "area_of_that_cell_ang2": 19.36, "on_the_coarser_mesh_mJ_per_m2": 40.7, "expansion_along_the_normal_ang": 0.036, "layers_by_cubic_or_hexagonal_stacking": "cccccchhcccccc", "nearest_inequivalent_atoms": [{"element": "Sb", "height_ang": -4.22, "stacking": "cubic", "neighbours_ang": "1 In at 2.843, 3 In at 2.876", "bader_charge_e": -0.54}, {"element": "In", "height_ang": -3.31, "stacking": "hexagonal", "neighbours_ang": "1 Sb at 2.857, 3 Sb at 2.876", "bader_charge_e": 0.54}, {"element": "Sb", "height_ang": -0.45, "stacking": "hexagonal", "neighbours_ang": "1 In at 2.857, 3 In at 2.877", "bader_charge_e": -0.55}, {"element": "In", "height_ang": 0.46, "stacking": "hexagonal", "neighbours_ang": "1 Sb at 2.857, 3 Sb at 2.877", "bader_charge_e": 0.55}, {"element": "Sb", "height_ang": 3.31, "stacking": "hexagonal", "neighbours_ang": "1 In at 2.857, 3 In at 2.875", "bader_charge_e": -0.54}, {"element": "In", "height_ang": 4.21, "stacking": "cubic", "neighbours_ang": "1 Sb at 2.843, 3 Sb at 2.875", "bader_charge_e": 0.54}]}, "perfect_crystal_r2SCAN": {"space_group": "F-43m (216)", "unstrained_cell_to_which_the_indices_refer": {"a_ang": 6.555, "b_ang": 6.555, "c_ang": 6.555, "alpha": 90.0, "beta": 90.0, "gamma": 90.0}, "bulk_modulus_at_fixed_shape_and_sites_GPa": 43, "unstrained_gap_eV": 0.03, "stress_xx_yy_zz_GPa_tension_positive": [1.7, 1.7, 0.0], "atoms": [{"element": "Sb", "neighbours_ang": "1 In at 2.844, 3 In at 2.874", "bader_charge_e": -0.54}, {"element": "In", "neighbours_ang": "1 Sb at 2.844, 3 Sb at 2.874", "bader_charge_e": 0.54}]}, "structure_r2SCAN": {"space_group": "P3m1 (156)", "cell_ang": [[4.728, 0.0, 0.0], [2.364, 4.095, 0.0], [0.0, 0.0, 52.437]], "atoms_ang": ["In 0.000 0.000 -0.019", "Sb 0.000 0.000 2.826", "In 4.728 2.730 3.723", "Sb 4.728 2.730 6.568", "In 2.364 1.365 7.465", "Sb 2.364 1.365 10.310", "In 0.000 0.000 11.207", "Sb 0.000 0.000 14.052", "In 4.728 2.730 14.950", "Sb 4.728 2.730 17.794", "In 2.364 1.365 18.692", "Sb 2.364 1.365 21.535", "In 0.000 0.000 22.441", "Sb 0.000 0.000 25.298", "In 2.364 1.365 26.208", "Sb 2.364 1.365 29.065", "In 0.000 0.000 29.967", "Sb 0.000 0.000 32.810", "In 4.728 2.730 33.708", "Sb 4.728 2.730 36.552", "In 2.364 1.365 37.450", "Sb 2.364 1.365 40.294", "In 0.000 0.000 41.192", "Sb 0.000 0.000 44.036", "In 4.728 2.730 44.934", "Sb 4.728 2.730 47.779", "In 2.364 1.365 48.676", "Sb 2.364 1.365 51.521"]}, "notes_on_the_results": {"doubts": ["In HSE06 the DFT code warned of gap_may_close. That is a numerical caution on a cell with little or no gap, and not a finding."]}, "run_times": ["r²SCAN relaxation of the perfect crystal, in the DFT code (2 atoms): 9 s on 8 vCPUs (AMD EPYC).", "r²SCAN relaxation of a fault, with single points of it and of the perfect crystal, in the DFT code (28 atoms): 298 s on 16 vCPUs (Intel Xeon 6975P-C).", "HSE06 single points on r²SCAN's structures, in the DFT code (28 atoms): 384 s on 16 vCPUs (Intel Xeon).", "PBEsol search for the perfect crystal's volume, in the DFT code (2 atoms): 16 s on 8 vCPUs (Intel Xeon).", "PBEsol single points on r²SCAN's structures, in the DFT code (28 atoms): 192 s on 16 vCPUs (AMD EPYC 9755).", "LDA search for the perfect crystal's volume, in the DFT code (2 atoms): 14 s on 8 vCPUs (Intel Xeon).", "LDA single points on r²SCAN's structures, in the DFT code (28 atoms): 147 s on 16 vCPUs (AMD EPYC 9755).", "TASK single points on r²SCAN's structures, in the DFT code (28 atoms): 682 s on 16 vCPUs (Intel Xeon 6975P-C)."]}